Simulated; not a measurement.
{"material": "amorphous Fe₈₀B₁₂Nb₈", "nominal_atomic_percent": {"B": 12.0, "Fe": 80.0, "Nb": 8.0}, "how_its_cells_were_made": "The learned potential PET-OMat-S 1.0 cooled 4 melts of about 100 atoms (starting temperature 2700 to 3400 K) at 75 to 93 K/ps, with its pressure corrected to DFT's, to 45% of their starting temperature, and then to 300 K in a few ps. VASP, in r²SCAN at one k-point, with collinear spin from a ferromagnetic start, then relaxed each glass's atoms and volume at 0 K. So fast a quench leaves more disorder than a real glass has, and the composition may really crystallise or unmix.", "cell": "Number 2 of 4. One cell's values scatter about the glass's.", "atoms_in_the_cell": {"B": 12, "Fe": 80, "Nb": 8}, "structure": {"method": "A learned potential's quench, relaxed in r²SCAN by VASP.", "cubic_cell_side_angstrom": 10.538, "positions_angstrom": {"B": [[10.34, 3.6, 2.42], [1.7, 6.26, 2.12], [8.43, 0.2, 3.19], [1.24, 10.09, 5.41], [7.52, 7.99, 2.12], [0.98, 0.89, 0.32], [7.42, 3.14, 3.69], [3.64, 2.57, 1.73], [5.12, 10.18, 4.65], [3.99, 8.3, 6.68], [3.82, 2.19, 5.46], [1.1, 6.02, 8.66]], "Fe": [[8.68, 8.7, 0.21], [10.23, 3.51, 6.36], [6.43, 2.92, 7.86], [3.27, 3.48, 3.69], [5.48, 1.17, 1.14], [3.6, 6.33, 6.22], [10.23, 7.0, 9.76], [6.82, 8.95, 4.0], [10.46, 1.26, 8.99], [2.54, 0.45, 9.18], [10.01, 8.95, 5.64], [9.25, 8.89, 2.7], [7.7, 0.83, 7.68], [4.03, 2.52, 7.57], [9.69, 0.35, 1.45], [2.61, 10.06, 3.74], [4.7, 3.01, 10.31], [1.25, 9.75, 1.69], [8.04, 7.08, 8.8], [3.23, 0.44, 1.09], [8.45, 4.88, 9.88], [5.6, 3.37, 4.91], [5.7, 3.17, 2.4], [9.64, 5.54, 7.66], [8.83, 3.01, 8.3], [1.68, 1.75, 5.15], [0.12, 7.68, 7.55], [4.85, 9.75, 2.64], [5.71, 1.22, 6.04], [4.14, 9.21, 8.56], [6.19, 6.7, 5.29], [1.72, 4.22, 2.06], [1.58, 2.39, 7.57], [9.84, 2.63, 0.49], [9.1, 9.49, 7.99], [2.38, 8.7, 10.29], [1.96, 8.08, 5.96], [8.58, 6.45, 1.34], [7.78, 1.78, 1.83], [1.05, 9.97, 7.55], [10.51, 0.06, 3.87], [0.2, 9.56, 9.88], [1.39, 5.54, 6.73], [7.89, 2.48, 5.79], [4.17, 8.18, 4.52], [2.01, 6.13, 0.02], [4.54, 5.52, 4.12], [5.93, 4.97, 9.21], [8.11, 7.64, 6.42], [8.34, 7.04, 3.91], [5.99, 9.37, 6.52], [10.29, 5.72, 2.99], [4.15, 1.34, 3.57], [5.16, 4.71, 6.78], [9.4, 2.18, 3.81], [8.26, 0.58, 10.03], [8.41, 4.05, 1.98], [8.58, 4.62, 4.84], [4.28, 6.95, 10.24], [5.58, 7.37, 2.42], [0.37, 7.61, 1.3], [10.08, 1.0, 6.35], [4.86, 9.29, 0.31], [10.53, 5.0, 0.71], [2.21, 5.81, 4.15], [10.25, 6.36, 5.36], [3.14, 7.88, 2.01], [6.44, 5.07, 0.92], [0.4, 4.11, 9.0], [6.78, 5.21, 3.28], [8.15, 10.44, 5.33], [6.58, 7.37, 0.2], [2.58, 7.45, 8.25], [7.11, 2.82, 10.34], [7.48, 5.06, 6.99], [7.1, 9.92, 1.6], [6.6, 1.08, 3.77], [2.9, 3.97, 5.94], [6.86, 9.23, 9.03], [0.73, 3.89, 4.32]], "Nb": [[5.34, 0.8, 8.91], [3.41, 10.53, 6.31], [3.3, 4.87, 8.61], [1.41, 1.77, 2.5], [5.58, 7.08, 7.89], [2.11, 2.88, 10.37], [3.97, 5.02, 1.47], [1.03, 8.04, 3.71]]}}, "density": {"method": "The volume that VASP's r²SCAN gave after the learned potential's quench.", "known_error": "Against 31 measured amorphous metals it was 3% high on average, and its root-mean-square error in a change was 9%.", "g_per_cm3": 7.58}}